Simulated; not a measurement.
{"reaction": "Zr(NMe2)(OiPr)3 → Zr(OiPr)3 + NMe2", "what": "Loss of NMe2 from (dimethylamido)triisopropoxozirconium as a radical, in the gas", "ligands": {"NMe2": "dimethylamido", "OiPr": "isopropoxo"}, "about": "Each species is calculated as one uncharged molecule in vacuum, in its lowest form found, whatever its form in a real solid, liquid or vapour. Molecules are chosen to fill series, and some have never been made.", "series": ["Loss of NMe2 from M(NMe2)(OiPr)3 as a radical, in the gas", "Loss of X from Zr(OiPr)3X as a radical, in the gas", "Loss of NMe2 from Zr(NMe2)Z3 as a radical, in the gas", "Loss of NMe2 from Zr(NMe2)ₙ(OiPr)₄₋ₙ as a radical, in the gas"], "method": {"program": "The DFT code, in Gaussian basis sets, with all electrons and scalar relativity (X2C).", "structures": "Shapes, conformers and spins were searched with the learned potential OrbMol-v2. The lowest few of each spin were then relaxed in PBE0-D3(BJ), which also gave the harmonic vibrations. That used x2c-TZVPPall on C and H, and the energies' basis on other atoms.", "energies": "Single points on those structures, each with a search for lower electronic states, in x2c-TZVPPall (quadruple zeta from K on) with added diffuse functions, and with no counterpoise correction. Open shells are unrestricted, and so is a singlet where that lowers it. Each species has the spin that is lowest in ωB97M-V, which is the main method. ωB97M(2) is a double hybrid. Its second-order term can fail badly for a partly filled d shell, above all in the first row.", "thermal_terms": "An ideal gas at 1 bar, of rigid rotors with PBE0-D3(BJ)'s unscaled harmonic vibrations. The entropy of modes under about 100 cm⁻¹ is damped by Grimme's formula. Only one conformer counts, so entropies and free energies of floppy molecules are rough. All the methods share these terms, and the spin–orbit shift.", "charges_and_bond_orders": "Intrinsic charges and spin populations come from the DFT code's own form of intrinsic atomic orbitals, and bond orders are Wiberg–Mayer indices in similar orbitals.", "spin_orbit_coupling": "Its shift is that of self-consistent two-component PBE0, in a triple-zeta basis with spin–orbit core potentials on heavy atoms. A light degenerate radical has its first-order lowering instead, and a free F, Cl or Br atom has its hydride's shift plus that lowering (an atom's from the DFT code's built-in PBE atom)."}, "check_against_measurements": "This reaction counts as unchecked, as the check had too few cases like it. On 30 measured transition metals' bond enthalpies (nearly all to F, Cl or methyl, and none of them to Zr or Hf), ωB97M-V is off by a mean of 18 kJ/mol (4.8%), and passes the marks that were set beforehand.", "check_of_the_search": "Of 139 random reactions that were searched again, with 2.5 times the effort and other random starts, 0 of 263 species and 2 of 32 saddles came out over 4 kJ/mol lower. The largest fall in a barrier was 41 kJ/mol (13%). The reaction enthalpies moved by a mean of 0.1 kJ/mol (0.04%). That leaves out 1 whose repeat hadn't ended.", "products_less_reactants": {"enthalpy_at_298_K_kJ_per_mol": {"ωB97M-V": 357.1, "PBE0-D3(BJ)": 345.5, "r²SCAN-D4": 333.7, "ωB97M(2)": 358.5}, "agreement": "The 4 values agree on its sign. They span 25 kJ/mol, or 7% of ωB97M-V's.", "its_parts_kJ_per_mol": {"ωB97M-V electronic energy": 366.7, "spin–orbit shift": 0.0, "PBE0-D3(BJ) zero-point energy": -10.8, "heating to 298 K": 1.3}, "PBE0-D3(BJ)_entropy_at_298_K_J_per_mol_K": 208, "ωB97M-V_Gibbs_energy_at_1_bar_kJ_per_mol": {"298 K": 295, "500 K": 251, "700 K": 208}, "D3(BJ)_dispersion's_part_of_PBE0's_value_kJ_per_mol": 24.2}, "the_broken_bond_in_PBE0-D3(BJ)": {"ligand": "NMe2", "distances_Å": {"Zr–N": 2.043}, "bond_order": 0.94, "relaxed_force_constant_N_per_m": 290, "ligand's_intrinsic_charge_e": -0.35, "ligand's_Bader_charge_e": -0.59, "electronic_energy_to_part_the_unrelaxed_fragments_kJ_per_mol": 384, "their_relaxation_afterwards_kJ_per_mol": {"the rest": -28, "the ligand": -1}}, "ceilings_on_the_rate": {"method": "A rough ceiling, as no path was searched: the equilibrium constant, times the rate at which the two products would rejoin if every collision of hard spheres 5 Å across did so, and at most kT/h. A barrier to rejoining, a change of spin or the need to line up makes the real rate lower, perhaps by powers of ten. It's the forward rate alone, in the high-pressure limit, so a small molecule at a reactor's pressure can be far slower, and a surface far faster. The rates aren't checked against measurements, and an error of 10 kJ/mol changes one 8-fold at 300 °C. The methods share their entropies, whose error can be tenfold too, and isn't in the spread.", "200 °C": {"log10_of_the_rate_per_s": {"ωB97M-V": -18.6, "PBE0-D3(BJ)": -17.3, "r²SCAN-D4": -16.0, "ωB97M(2)": -18.7}, "spread_across_methods_in_powers_of_ten": 2.7, "in_ωB97M-V": {"set_by": "the products' parting", "ΔH_kJ_per_mol": 355, "log10_of_the_prefactor_of_exp(−ΔH/RT)_per_s": 20.6}}, "300 °C": {"log10_of_the_rate_per_s": {"ωB97M-V": -11.7, "PBE0-D3(BJ)": -10.6, "r²SCAN-D4": -9.6, "ωB97M(2)": -11.8}, "spread_across_methods_in_powers_of_ten": 2.3, "in_ωB97M-V": {"set_by": "the products' parting", "ΔH_kJ_per_mol": 354, "log10_of_the_prefactor_of_exp(−ΔH/RT)_per_s": 20.6}}, "400 °C": {"log10_of_the_rate_per_s": {"ωB97M-V": -6.9, "PBE0-D3(BJ)": -6.0, "r²SCAN-D4": -5.1, "ωB97M(2)": -7.0}, "spread_across_methods_in_powers_of_ten": 1.9, "in_ωB97M-V": {"set_by": "the products' parting", "ΔH_kJ_per_mol": 353, "log10_of_the_prefactor_of_exp(−ΔH/RT)_per_s": 20.5}}}, "species": [{"species": "Zr(NMe2)(OiPr)3", "name": "(dimethylamido)triisopropoxozirconium", "formula": "C11H27NO3Zr", "spin": "singlet", "starts_relaxed": {"by the learned potential": 48, "by DFT, until clearly higher": 2}, "in_PBE0-D3(BJ)": {"bonds_to_the_centre": [{"ligand": "NMe2", "count": 1, "distances_Å": {"Zr–N": 2.043}, "bond_order": 0.94, "relaxed_force_constant_N_per_m": 290, "ligand's_intrinsic_charge_e": -0.35}, {"ligand": "OiPr", "count": 3, "distances_Å": {"Zr–O": 1.939}, "bond_order": 0.94, "relaxed_force_constant_N_per_m": 320, "ligand's_intrinsic_charge_e": -0.41}], "angles_degrees": {"N–Zr–O": [108, 109], "O–Zr–O": [108, 115]}, "centre's_charge_e": {"intrinsic": 1.54, "Bader": 2.57}, "dipole_moment_D": 0.54, "highest_filled_level_eV": -5.97, "orbital_gap_eV": 5.7, "zero_point_energy_kJ_per_mol": 983.2, "entropy_at_298_K_J_per_mol_K": 702, "strongest_harmonic_infrared_bands_[cm⁻¹,km/mol]": [[1038, 364], [1181, 298], [1196, 658], [2997, 264], [3127, 252]], "atoms_Å": "Zr 0.000 0.000 0.000; C -0.567 -2.846 1.043; N -1.068 -1.715 0.305; C -2.374 -1.956 -0.253; H -1.234 -3.116 1.876; H -0.465 -3.738 0.407; H 0.416 -2.628 1.469; H -2.735 -1.075 -0.791; H -3.113 -2.190 0.527; H -2.368 -2.799 -0.960; C 2.290 -2.154 -2.255; C 1.504 -0.940 -2.717; C 0.326 -1.329 -3.591; O 1.058 -0.213 -1.610; H 3.118 -1.850 -1.613; H 1.639 -2.823 -1.686; H 2.695 -2.708 -3.105; H 2.173 -0.290 -3.298; H -0.232 -0.441 -3.895; H -0.349 -1.985 -3.034; H 0.656 -1.855 -4.489; C -0.791 3.791 -0.391; C -1.746 2.668 -0.751; C -1.985 2.584 -2.247; O -1.252 1.448 -0.280; H 0.171 3.640 -0.888; H -1.189 4.759 -0.701; H -0.621 3.817 0.687; H -2.707 2.853 -0.251; H -2.673 1.769 -2.478; H -1.042 2.395 -2.765; H -2.411 3.514 -2.629; C 2.553 2.139 2.009; C 2.329 0.651 2.212; C 3.537 -0.167 1.795; O 1.203 0.234 1.496; H 2.765 2.346 0.957; H 1.664 2.701 2.299; H 3.396 2.493 2.606; H 2.132 0.470 3.277; H 3.348 -1.231 1.949; H 4.420 0.114 2.373; H 3.750 -0.005 0.736"}}, {"species": "Zr(OiPr)3", "name": "triisopropoxozirconium", "formula": "C9H21O3Zr", "spin": "doublet", "⟨S²⟩_in_ωB97M-V": 0.751, "starts_relaxed": {"by the learned potential": 48, "by DFT, until clearly higher": 2}, "in_PBE0-D3(BJ)": {"bonds_to_the_centre": [{"ligand": "OiPr", "count": 3, "distances_Å": {"Zr–O": 1.923}, "bond_order": 0.99, "relaxed_force_constant_N_per_m": 372, "ligand's_intrinsic_charge_e": -0.39}], "angles_degrees": {"O–Zr–O": [120]}, "centre's_charge_e": {"intrinsic": 1.15, "Bader": 2.04}, "centre's_intrinsic_spin_population": 1.04, "dipole_moment_D": 0.16, "highest_filled_level_eV": -4.3, "orbital_gap_eV": 3.18, "zero_point_energy_kJ_per_mol": 769.6, "entropy_at_298_K_J_per_mol_K": 631, "strongest_harmonic_infrared_bands_[cm⁻¹,km/mol]": [[1048, 463], [1180, 338], [1200, 945], [3127, 161], [3132, 162]], "atoms_Å": "Zr 0.000 0.000 0.000; C -1.759 -2.781 2.358; C -1.619 -1.289 2.593; C -2.965 -0.604 2.737; O -0.902 -0.704 1.546; H -2.279 -3.261 3.190; H -0.778 -3.244 2.249; H -2.329 -2.964 1.443; H -1.046 -1.132 3.517; H -3.556 -0.746 1.829; H -3.523 -1.014 3.581; H -2.833 0.467 2.897; C 1.731 -1.050 -3.489; C 1.076 -1.950 -2.459; C 2.030 -3.005 -1.931; O 0.587 -1.184 -1.396; H 2.589 -0.538 -3.047; H 2.079 -1.628 -4.348; H 1.025 -0.297 -3.842; H 0.220 -2.455 -2.926; H 1.534 -3.631 -1.189; H 2.388 -3.645 -2.741; H 2.892 -2.529 -1.459; C 0.046 3.673 -1.780; C 0.293 3.288 -0.333; C -0.696 3.945 0.610; O 0.231 1.898 -0.196; H 0.765 3.178 -2.434; H 0.137 4.752 -1.917; H -0.960 3.370 -2.081; H 1.307 3.604 -0.055; H -1.715 3.646 0.352; H -0.500 3.643 1.640; H -0.630 5.033 0.550"}}, {"species": "NMe2", "name": "dimethylaminyl radical", "formula": "C2H6N", "smiles": "C[N]C", "spin": "doublet", "⟨S²⟩_in_ωB97M-V": 0.754}], "run_times": ["search over shapes, conformers and spins, with the learned potential OrbMol-v2, 3 runs (9 to 43 atoms): 11 to 447 s each on 4 vCPUs (AMD EPYC).", "PBE0-D3(BJ) relaxations and vibrations, in the DFT code, 2 runs (34 to 43 atoms): 945 to 1,220 s each on 16 vCPUs (AMD EPYC).", "single points in four functionals, with PBE0's charges and bond orders, in the DFT code, 2 runs (34 to 43 atoms): 316 to 330 s each on 16 vCPUs (AMD EPYC).", "PBE0-D3(BJ) relaxations and vibrations, in the DFT code (9 atoms): 16 s on 4 vCPUs (AMD EPYC).", "single points in four functionals, with PBE0's charges and bond orders, in the DFT code (9 atoms): 31 s on 4 vCPUs (AMD EPYC).", "PBE0 single points without and with spin–orbit coupling, in the DFT code, 2 runs (34 to 43 atoms): 47 to 191 s each on 16 vCPUs (AMD EPYC).", "PBE0 single points without and with spin–orbit coupling, in the DFT code (9 atoms): 23 s on 4 vCPUs (AMD EPYC).", "PBE0-D3(BJ) single points of the two unrelaxed fragments, in the DFT code (34 atoms): 30 s on 16 vCPUs (AMD EPYC)."]}